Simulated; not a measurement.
{"formula": "CrCmPoO6", "space_group": "P-31c", "property": "refractive index and optical absorption", "method": {"name": "r²SCAN by independent particles, moved to HSE06's gap, without excitons, local fields, phonons or spin–orbit coupling", "program": "dft", "known_error": "We have no test on magnets, and in our tests on 54 other crystals with direct gaps over 1.2 eV, it missed the refractive index measured below the gap by 3% on average."}, "notes": ["HSE06 can hold up moments and open a false gap in a compound that is really a metal, as many with one d electron or a mixed valence are.", "The onsets share the error of HSE06's gap. We have no test on such magnets, and in our tests on four magnetic dioxides of actinides HSE06 missed the measured gap by 0.3 eV on average.", "The remaining notes are on the crystal's structure and ground state.", "Nearly all the compounds of Cm and Po from which the hull is built are copies of like elements' compounds, so a missing competing phase is likelier than usual.", "Without spin–orbit coupling, the gap in r²SCAN of a compound of Pb, Bi or Po can be far wider than the real one, as it is in PbTe and Bi₂Te₃.", "r²SCAN can choose the wrong magnetic order, or give one to a crystal that really has none."], "caution": "Some of these results are doubtful; see the notes after them.", "structure": {"cell": {"a": 5.292, "c": 10.024}, "sites": [["Cr", "2c", "1/3", "2/3", 0.25], ["Cm", "2b", 0, 0, 0], ["Po", "2d", "2/3", "1/3", 0.25], ["O", "12i", -0.0194, 0.3518, 0.6403]], "relaxed_in": "r²SCAN", "starting_structure": "a guess, made by putting other elements into another crystal's structure, with its cell estimated from like compounds, by learned potentials and a fit to DFT's volumes"}, "values": {"refractive_index_at_long_wavelengths": 2.56, "electronic_permittivity": 6.57, "refractive_index_at_589_nm": 3.85, "refractive_index_at_589_nm_by_polarisation": {"across c": 4.38, "along c": 2.51}, "birefringence_at_long_wavelengths": 0.494, "birefringence_at_589_nm": 2.193, "abbe_number": null, "onset_of_direct_absorption_at_1_per_μm_eV": 1.73, "onset_above_band_gap_eV": 0.04, "onset_of_direct_absorption_at_10_per_μm_eV": 2.08, "direct_absorption_at_589_nm_per_μm": 13, "efficiency_of_an_ideal_solar_cell_0.5_μm_thick_by_direct_absorption_percent": 27.3}, "ground_state": {"method": "r²SCAN", "program": "dft", "energy_above_hull_meV_per_atom": 137, "magnetic_order": "antiferromagnetic"}, "notes_on_the_results": {"notes": ["Every transition is moved up by 1.14 eV, which makes the least direct gap 1.69 eV, as in HSE06. That is also its band gap.", "The transition across r²SCAN's least direct gap is weak: its Kane energy 2|p|²/m is 0.01 eV, as a mean over polarisations (0.01 across c and 0.00 along c). No transition at that point up to 3.0 eV higher has a mean Kane energy of 1 eV.", "Some polarisation reaches 1 per μm at 1.71 eV, and at 2.05 eV all of them do, a spread of 0.34 eV. By axis, it is first reached at 1.72 eV across c and 1.85 eV along c.", "Up to 9 eV, the mean ε₂, smoothed by 0.1 eV, has peaks of 11 at 2.3 eV, 3.2 at 4.9 eV and 8.4 at 8.1 eV.", "Light of 589 nm lies above the direct gap, so the index there is the real part of a complex one, which we haven't tested and which can change fast with the wavelength. The mean index doesn't rise from 656 nm to 486, where it is 3.25 and 1.71, so it has no Abbe number.", "Sunlight (AM1.5G) offers 22.8 mA/cm² above the band gap of 1.69 eV, of which a film 500 nm thick on a mirror, with no reflection at its front, absorbs 21.3. With only the radiative loss of a perfect absorber with that gap, a film's efficiency would be 27.3%. That is as uncertain as the absorption near the edge.", "The shift exceeds the gap that it corrects, so the strength of the absorption near the edge is uncertain. Where that absorption is strong, the index is uncertain too, even at long wavelengths. In a magnet one shift for all transitions is crude, and those within an ion's own shell, which colour many such crystals, are missing. Its magnetic order, with its orbitals, has less symmetry than the given structure, and so adds to any difference between polarisations. Domains, or warmth, would average that part out. If p, d or f levels of Cm and Po form a band edge, spin–orbit coupling mixes them, which can brighten a weak or forbidden transition, though not one that parity forbids, and can shrink the spread between polarisations. r²SCAN misplaces the f levels of Cm, so the transitions from or to them are unreliable.", "The order of its spins splits polarisations that the given structure makes alike, so the spread of the onsets is unsure, and the birefringence may owe something to that order.", "The remaining notes are on the crystal's structure and ground state.", "A non-collinear magnetic order, of which none was calculated, is likely to be lower.", "The ground state's band edges weren't searched for again with spin–orbit coupling, so its gap with that may be too wide."]}, "run_times": {"this_property": ["HSE06 single point with band energies (36 atoms, 16 k-points, bands at 5 k-points, spin-polarised): 11 min on 32 vCPUs (Intel Xeon).", "r²SCAN single point with independent-particle optics, 2 runs (36 atoms, 96 k-points, spin-polarised): 2.5 min (1 k-point for the optics, 114 empty bands) and 1.9 h (173 empty bands, k·p interpolation between the k-points) on 16 vCPUs (Intel Xeon).", "Together these used 37 vCPU-hours."]}}